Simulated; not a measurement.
{"formula": "Ge4Se3S", "space_group": "P-1", "property": "a dopant's or impurity's charge states, levels and formation energy", "of": {"defect": "interstitial Si"}, "series": ["Guests between the atoms in Ge4Se3S (P-1)", "Si between the atoms in different crystals"], "results": {"r²SCAN+rVV10": {"method": {"name": "r²SCAN+rVV10 supercell at one k-point, searched from several starting structures in PBEsol, corrected for its size, and set against HSE06's band edges, with the energies of the states that are stable or nearly so from a larger supercell of 144 atoms at four k-points", "program": "VASP 6.6.1 for the supercells and the alignment of the band edges, and our DFT code for the host's permittivities, gap in HSE06 and competing phases, with our own scripts for the search, the relaxations and the size correction", "known_error": "As it's run here, against 10 measured levels of interstitials (all in Si or Ge), this method was 0.08 eV off on average, or 7% of the gap (18% at worst), where guessing mid-gap is 27% off. Any that it didn't find in the gap (2) count as at its edge. That passed our mark. The tests of the method as it's run here weren't blind: the calculation, and our rules for which values count, were refined after results on those cases had been seen, though nothing was fitted to them. Formation energies were checked only for 8 interstitial 3d metals in Si, and were 0.43 eV (16%) from measured ones on average, and mostly too low.", "formation_energies": "They are VASP's, all raised by 0.03 eV, which is our DFT code's difference from it on single points at a charge of −2, each with its own elements. That is because VASP's PAW files here are lighter."}, "values": {"host_band_gap_in_HSE06_eV": 1.46, "stable_charges": [4, 2, 0, -2], "further_charges_may_be_stable": true, "transition_levels": [{"charges": "+4/+2", "above_valence_band_eV": 0.07, "below_conduction_band_eV": 1.39}, {"charges": "+2/0", "above_valence_band_eV": 0.62, "below_conduction_band_eV": 0.84}, {"charges": "0/-2", "above_valence_band_eV": 0.68, "below_conduction_band_eV": 0.78}], "formation_energy_with_fermi_level_at_valence_band_top_eV": {"+4": 1.65, "+3": 2.12, "+2": 1.79, "+1": 2.54, "0": 3.02, "-1": 3.74, "-2": 4.37}, "formation_energy_with_fermi_level_in_mid_gap_eV": 2.92, "growth_for_these_energies": {"favours_the_defect": "most", "chemical_potentials_from_elements_at_0_K_eV": {"Si": -1.06}, "in_equilibrium_with": ["the phases into which the crystal would decompose, in its place", "elemental Ge", "solid GeS₂ from the Materials Project", "solid GeSiS₄ from Alexandria"]}}, "bader_charges": {"method": "Bader's partition of r²SCAN+rVV10's density in our DFT code, on VASP's structures and spins, in units of e. They are usually much smaller than formal charges.", "by_the_cell's_charge": {"+4": {"guest": 2.26, "nearest_neighbours": [{"element": "Se", "count": 3, "mean_charge": -0.85, "in_the_perfect_crystal": -0.68}, {"element": "S", "count": 1, "mean_charge": -1.09, "in_the_perfect_crystal": -0.86}]}, "+2": {"guest": 1.77, "nearest_neighbours": [{"element": "Ge", "count": 1, "in_the_perfect_crystal": 0.75}, {"element": "Se", "count": 2, "mean_charge": -0.88, "in_the_perfect_crystal": -0.68}, {"element": "S", "count": 1, "mean_charge": -1.11, "in_the_perfect_crystal": -0.86}]}, "0": {"guest": 0.78, "nearest_neighbours": [{"element": "Ge", "count": 2}, {"element": "S", "count": 1, "mean_charge": -1.18, "in_the_perfect_crystal": -0.86}]}, "−2": {"guest": 0.61, "nearest_neighbours": [{"element": "Ge", "count": 3, "mean_charge": 0.36}, {"element": "S", "count": 1, "mean_charge": -1.2, "in_the_perfect_crystal": -0.86}]}}}, "second_code": {"method": "Our DFT code repeated the stable states in r²SCAN+rVV10 as single points on VASP's structures and spins, with its own PAW files and its own energies of the elements. It then searched each for a lower electronic state, with the spin free and the atoms held. The structures, the band edges, any change in a larger supercell and any hydrogen-like estimate are taken from the first calculation, so those aren't checked.", "levels_above_valence_band": {"(+4/+2)": {"VASP_eV": 0.07, "dft_eV": 0.06, "difference_as_percent_of_the_gap": -0.7}, "(+2/0)": {"VASP_eV": 0.62, "dft_eV": 0.62, "difference_as_percent_of_the_gap": 0.0}, "(0/−2)": {"VASP_eV": 0.68, "dft_eV": 0.69, "difference_as_percent_of_the_gap": 1.2}}, "formation_energy_from_the_elements_in_mid_gap": {"VASP_eV": 1.83, "dft_eV": 1.86, "difference_as_percent": 1.7}, "search_by_charge": {"+4": "It found no state more than 0.05 eV lower.", "+2": "It found no state more than 0.05 eV lower.", "0": "It found no state more than 0.05 eV lower.", "−2": "It found no state more than 0.05 eV lower."}}, "g0w0": {"method": "Our DFT code ran G₀W₀ from r²SCAN, without spin–orbit coupling, on the host's own cell, with a k-mesh of 3×3×2, and on the defect's closed shells, with the supercell's 64 sites and one k-point. A closed shell's quasiparticle gives the level with the atoms held, and our own code corrects that for the cell's size, taking its charge as a point. VASP's energy of the relaxation that follows is added where an electron leaves, and subtracted where one arrives. A level that takes several electrons at once is the mean of its steps. These levels weren't converged in the cell's size or checked against measurements, and a d or f level can depend strongly on the functional from which G₀W₀ starts.", "host's_gap_eV": 1.6, "levels": {"(+2/0)": {"r²SCAN+rVV10's_level_as_percent_of_HSE06's_gap": 42, "G₀W₀'s_level_above_its_valence_band_eV": 0.72, "as_percent_of_its_gap": 45, "steps": [{"from_charge": 2, "to_charge": 1, "G₀W₀'s_level_with_the_atoms_held_eV": 1.12, "change_in_a_larger_supercell_eV": -0.01}, {"from_charge": 0, "to_charge": 1, "G₀W₀'s_level_with_the_atoms_held_eV": 0.36, "change_in_a_larger_supercell_eV": -0.14}]}}}}, "HSE06": {"method": {"name": "HSE06 supercell at one k-point, with the atoms relaxed from where r²SCAN+rVV10 left them after a search in PBEsol, and corrected for its size, with r²SCAN+rVV10's changes of energy in a larger supercell of 144 atoms at four k-points", "program": "Our DFT code, after the semilocal runs in VASP 6.6.1, with our own scripts for the search, the relaxations and the size correction", "known_error": "As it's run here, against 9 measured levels of interstitials (all in Si or Ge), this method was 0.13 eV off on average, or 12% of the gap (28% at worst), where guessing mid-gap is 26% off. Any that it didn't find in the gap (2) count as at its edge. That missed our pass mark, since it lacked over a fifth of the levels. It gave no value for 1 more. The tests of the method as it's run here weren't blind: the calculation, and our rules for which values count, were refined after results on those cases had been seen, though nothing was fitted to them."}, "values": {"host_band_gap_eV": 1.47, "stable_charges": [4, 2, 0, -2], "further_charges_may_be_stable": true, "transition_levels": [{"charges": "+4/+2", "above_valence_band_eV": 0.11, "below_conduction_band_eV": 1.35}, {"charges": "+2/0", "above_valence_band_eV": 0.71, "below_conduction_band_eV": 0.75}, {"charges": "0/-2", "above_valence_band_eV": 0.73}]}}, "DD-RSH-CAM": {"method": {"name": "DD-RSH-CAM supercell at one k-point, with the atoms relaxed from where r²SCAN+rVV10 left them after a search in PBEsol, and corrected for its size, with r²SCAN+rVV10's changes of energy in a larger supercell of 144 atoms at four k-points", "program": "Our DFT code, after the semilocal runs in VASP 6.6.1, with our own scripts for the search, the relaxations and the size correction", "known_error": "As it's run here, against 9 measured levels of interstitials (all in Si or Ge), this method was 0.23 eV off on average, or 20% of the gap (54% at worst), and mostly too high, where guessing mid-gap is 26% off. Any that it didn't find in the gap (2) count as at its edge. That missed our pass mark, since it lacked over a fifth of the levels. It gave no value for 1 more. The tests of the method as it's run here weren't blind: the calculation, and our rules for which values count, were refined after results on those cases had been seen, though nothing was fitted to them."}, "values": {"host_band_gap_eV": 1.41, "stable_charges": [4, 2, 0, -2], "further_charges_may_be_stable": true, "transition_levels": [{"charges": "+4/+2", "above_valence_band_eV": 0.13, "below_conduction_band_eV": 1.28}, {"charges": "+2/0", "above_valence_band_eV": 0.69, "below_conduction_band_eV": 0.72}, {"charges": "0/-2", "above_valence_band_eV": 0.73, "below_conduction_band_eV": 0.69}]}}}, "formation_energy_from_the_elements_in_mid_gap": {"about": "The guest comes from its element at 0 K, and any atom that it replaces returns to its own, so no compound limits their chemical potentials. The Fermi level is in the middle of HSE06's gap, and each method has its own lowest charge there. The elements have r²SCAN's structures and magnetic orders in each method, but for weak moments and moves worth under 0.05 eV, and any change that r²SCAN found in a larger supercell is added in each. Unless it's noted otherwise, the r²SCAN and rev-vdW-DF2 values are VASP's, shifted by our DFT code's difference from it on single points in r²SCAN. The HSE06 value comes from the same code and supercells as its levels, with no dispersion forces. The rev-vdW-DF2 value comes from single points in VASP on r²SCAN's structures and spins, at each charge within 0.5 eV of the lowest in r²SCAN. HSE06's and rev-vdW-DF2's formation energies haven't been checked against measurements.", "r²SCAN+rVV10": {"program": "VASP, shifted towards our DFT code", "charge": -2, "energy_eV": 1.86}, "HSE06": {"program": "our DFT code", "charge": -2, "energy_eV": 2.0, "by_charge_with_fermi_level_at_valence_band_top_eV": {"+4": 0.36, "+2": 0.59, "0": 2.01, "−2": 3.47}}, "rev-vdW-DF2": {"program": "VASP, shifted towards our DFT code", "charge": -2, "energy_eV": 1.76}, "agreement": {"on_the_sign": "they agree", "spread_as_percent_of_the_mean_size": 13}}, "explaining_quantities": {"about": "These are for the first supercell, and the charges that came out stable, except those whose energy is only an estimate. Each functional relaxes from the last one's structure, and stops once it's predicted to gain under 8 meV more (16 in r²SCAN, after its first step), so distances may be a few hundredths of an Å off its own minimum, or still the last one's. One k-point can split bonds that should be equal, by as much as 6% for a soft centre in a narrow gap, and so a splitting of that size doesn't show a real distortion. A guest's move off its site may be false too. Orbitals are Kohn–Sham ones at the supercell's one k-point, which misses the band edges, and count from that functional's own valence-band top with no correction for the cell's charge, so they aren't transition levels. The nearest atoms needn't all be bonded.", "host_band_edges_on_r²SCAN+rVV10's_structure_with_the_mean_potentials_aligned": {"r²SCAN+rVV10": {"valence_band_top_eV": 0.0, "conduction_band_bottom_eV": 1.1}, "HSE06": {"valence_band_top_eV": -0.16, "conduction_band_bottom_eV": 1.3}}, "host_static_permittivity_in_r²SCAN_principal_values": [17.0, 17.6, 21.9], "r²SCAN+rVV10": {"moments_and_shares": "within VASP's atomic spheres", "by_charge": {"+4": {"nearest_atoms_Å": {"S": [2.14], "Se": [2.29, 2.3, 2.31]}, "largest_move_of_a_host_atom_Å": 1.35, "the_cell's_moment_μB": 0, "highest_filled_orbital": {"eV": -0.22, "percent_on_the_guest": 0}, "lowest_empty_orbital": {"eV": 1.13, "percent_on_the_guest": 1}}, "+2": {"nearest_atoms_Å": {"S": [2.14], "Se": [2.3, 2.31], "Ge": [2.39]}, "largest_move_of_a_host_atom_Å": 1.8, "the_cell's_moment_μB": 0, "highest_filled_orbital": {"eV": -0.08, "percent_on_the_guest": 2}, "lowest_empty_orbital": {"eV": 0.99, "percent_on_the_guest": 1}}, "0": {"nearest_atoms_Å": {"S": [2.13], "Ge": [2.47, 2.47, 2.65]}, "largest_move_of_a_host_atom_Å": 0.78, "the_cell's_moment_μB": 0, "highest_filled_orbital": {"eV": 0.27, "percent_on_the_guest": 8}, "lowest_empty_orbital": {"eV": 1.19, "percent_on_the_guest": 7}}, "-2": {"nearest_atoms_Å": {"S": [2.11], "Ge": [2.43, 2.44, 2.45]}, "largest_move_of_a_host_atom_Å": 1.47, "the_cell's_moment_μB": 0, "highest_filled_orbital": {"percent_on_the_guest": 7}, "lowest_empty_orbital": {"eV": 1.32, "percent_on_the_guest": 1}}}}, "HSE06": {"moments_and_shares": "Hirshfeld's and Voronoi's, in our DFT code", "by_charge": {"+4": {"nearest_atoms_Å": {"S": [2.14], "Se": [2.29, 2.3, 2.3]}, "largest_move_of_a_host_atom_Å": 1.35, "the_cell's_moment_μB": 0, "highest_filled_orbital": {"eV": -0.21, "percent_on_the_guest": 1}, "lowest_empty_orbital": {"eV": 1.49, "percent_on_the_guest": 2}}, "+2": {"nearest_atoms_Å": {"S": [2.14], "Se": [2.3, 2.3], "Ge": [2.4]}, "largest_move_of_a_host_atom_Å": 1.83, "the_cell's_moment_μB": 0, "highest_filled_orbital": {"eV": -0.08, "percent_on_the_guest": 2}, "lowest_empty_orbital": {"eV": 1.38, "percent_on_the_guest": 2}}, "0": {"nearest_atoms_Å": {"S": [2.15], "Ge": [2.46, 2.48, 2.64]}, "largest_move_of_a_host_atom_Å": 0.8, "the_cell's_moment_μB": 0, "highest_filled_orbital": {"eV": 0.28, "percent_on_the_guest": 10}, "lowest_empty_orbital": {"eV": 1.58, "percent_on_the_guest": 6}}, "-2": {"nearest_atoms_Å": {"S": [2.12], "Ge": [2.44, 2.45, 2.45]}, "largest_move_of_a_host_atom_Å": 1.48, "the_cell's_moment_μB": 0, "highest_filled_orbital": {"eV": 0.26, "percent_on_the_guest": 10}, "lowest_empty_orbital": {"eV": 1.69, "percent_on_the_guest": 1}}}}, "DD-RSH-CAM": {"moments_and_shares": "Hirshfeld's and Voronoi's, in our DFT code", "by_charge": {"+4": {"nearest_atoms_Å": {"S": [2.14], "Se": [2.3, 2.3, 2.3]}, "largest_move_of_a_host_atom_Å": 1.36, "the_cell's_moment_μB": 0, "highest_filled_orbital": {"eV": -0.19, "percent_on_the_guest": 1}, "lowest_empty_orbital": {"eV": 1.45, "percent_on_the_guest": 2}}, "+2": {"nearest_atoms_Å": {"S": [2.14], "Se": [2.3, 2.31], "Ge": [2.41]}, "largest_move_of_a_host_atom_Å": 1.82, "the_cell's_moment_μB": 0, "highest_filled_orbital": {"eV": -0.07, "percent_on_the_guest": 2}, "lowest_empty_orbital": {"eV": 1.34, "percent_on_the_guest": 2}}, "0": {"nearest_atoms_Å": {"S": [2.15], "Ge": [2.47, 2.49, 2.64]}, "largest_move_of_a_host_atom_Å": 0.79, "the_cell's_moment_μB": 0, "highest_filled_orbital": {"eV": 0.27, "percent_on_the_guest": 9}, "lowest_empty_orbital": {"eV": 1.54, "percent_on_the_guest": 5}}, "-2": {"nearest_atoms_Å": {"S": [2.12], "Ge": [2.45, 2.45, 2.46]}, "largest_move_of_a_host_atom_Å": 1.47, "the_cell's_moment_μB": 0, "highest_filled_orbital": {"eV": 0.25, "percent_on_the_guest": 10}, "lowest_empty_orbital": {"eV": 1.65, "percent_on_the_guest": 1}}}}}, "structure": {"host": {"relaxed_in": "r²SCAN+rVV10", "relaxed_by": "our DFT code", "cell": {"a": 5.879, "b": 5.879, "c": 11.485, "alpha": 101.76, "beta": 102.22, "gamma": 100.71}, "sites": [["Ge", "2i", 0.1277, 0.246, 0.1248], ["Ge", "2i", 0.2418, 0.616, 0.6208], ["Ge", "2i", 0.2437, 0.8702, 0.3798], ["Ge", "2i", 0.3627, 0.2547, 0.8678], ["Se", "2i", 0.2075, 0.697, 0.1512], ["Se", "2i", 0.2975, 0.8064, 0.8498], ["Se", "2i", 0.3033, 0.2989, 0.3545], ["S", "2i", 0.1889, 0.2112, 0.6502]], "starting_structure": "an ordered model of a disordered alloy, made by putting other elements into a structure from the Materials Project or the Crystallography Open Database and relaxing it with the learned potential PET-OMat"}, "defect_in_r²SCAN+rVV10": {"supercell_vectors_Å": [[-11.759, 0.017, -0.021], [3.539, -2.952, -10.849], [-3.71, -11.548, 0.007]], "the_16_nearest_atoms_from_the_guest_by_charge_Å": {"+4": [["S", -1.05, -1.26, 1.37], ["Se", 1.1, 1.51, 1.33], ["Se", 1.51, -1.15, -1.3], ["Se", -1.58, 1.32, -1.05], ["Ge", 0.97, -0.73, 2.75], ["Ge", 0.55, 2.3, -2.33], ["Ge", -2.17, -0.88, -2.38], ["Ge", -2.45, 2.24, 2.01], ["Ge", 0.46, -0.32, -3.89], ["Ge", -1.1, -3.87, 1.42], ["Ge", 1.7, -3.78, -1.32], ["Se", -0.75, -4.17, -1.07], ["Ge", 3.73, 2.02, 1.37], ["Se", 4.07, 1.57, -1.11], ["S", -0.27, 0.31, 4.53], ["Ge", 4.28, -0.95, -1.23]], "+2": [["S", 2.06, 0.59, 0.13], ["Se", -1.02, 0.7, 1.94], ["Se", -0.35, -2.28, -0.04], ["Ge", -0.56, 0.3, -2.31], ["Ge", 1.82, 3.03, -0.46], ["Ge", 2.57, 0.15, 2.62], ["Ge", 0.11, -2.71, 2.56], ["S", 0.99, -0.97, -3.51], ["Se", -1.56, 3.53, -0.29], ["Ge", -3.0, -2.62, -0.46], ["Ge", 2.93, -2.73, -0.49], ["S", -3.98, 0.69, -0.25], ["Se", 2.59, -2.34, 2.09], ["Ge", -1.14, 3.28, 2.2], ["Ge", -3.6, 0.35, 2.11], ["Ge", -0.43, 2.55, -3.39]], "0": [["S", 1.58, -1.4, 0.28], ["Ge", -2.03, -1.36, 0.34], ["Ge", 0.98, 2.24, 0.33], ["Ge", -0.88, 0.8, -2.37], ["Se", -2.36, 1.98, 0.6], ["Ge", 1.49, -1.31, 2.71], ["Se", -1.92, -0.86, 2.83], ["Se", 0.55, 2.1, 2.81], ["Se", 2.5, 0.43, -2.64], ["S", 0.15, -2.53, -2.67], ["Ge", -1.95, 1.68, 3.1], ["Se", -1.25, -3.79, 0.6], ["Se", 3.51, 1.91, 0.61], ["Ge", 2.57, -2.14, -2.4], ["S", -0.89, 3.16, -2.55], ["Se", -3.33, 0.41, -2.53]], "-2": [["S", -1.29, 1.14, 1.22], ["Ge", -0.27, -2.28, 0.8], ["Ge", 2.25, 0.58, 0.75], ["Ge", -0.81, 0.62, -2.22], ["Se", 2.7, 0.22, -1.72], ["Se", 0.17, -2.82, -1.65], ["Se", -0.96, 3.14, -1.74], ["Se", -3.29, 0.34, -1.68], ["Se", 2.01, 3.13, 0.52], ["Se", -2.81, -2.53, 0.49], ["Ge", -1.36, 3.57, 0.75], ["Ge", -3.78, 0.67, 0.84], ["Ge", 2.66, -2.32, -1.97], ["Ge", 1.64, -1.51, 3.38], ["Se", 3.06, -2.61, 0.56], ["Se", -1.72, -1.06, 3.78]]}}}, "notes": {"on all the methods": ["Charges from +4 to −2 were calculated, in a supercell of 64 atoms whose images lie 11.8 Å apart. There, at one mean-value k-point, away from Γ, VASP relaxed 302 defect structures with PBEsol, and then, with r²SCAN+rVV10, the best at each charge that the defect held. A relaxation stops, often at its first step in the second functional, once it is predicted to gain under 4 meV more in the first or 8 meV in the second (16 after its first step), and that gain is counted. One that runs out of steps may have up to 50 meV left. The size correction (after Kumagai and Oba) uses a static permittivity of 17 to 22 by axis. Of the structures in PBEsol, 168 began from random places, at charges of +4, +3, +2, +1, 0, −1 and −2, and 24 of these came to no usable end. An earlier best structure at each such charge was also relaxed further in PBEsol, towards a tolerance of 0.2 meV. Where PBEsol left other forms near the best there, the lowest few were relaxed in r²SCAN+rVV10 too. Last, 14 in PBEsol began from the best structure of a nearby charge. That stage, with its finds carried to nearby charges, lowered the first supercell's own state by 0.22 eV at +2 and 0.17 eV at +1. Since the first supercell's size can decide between close structures, three more of them, at charges of +4 and 0, were relaxed in r²SCAN+rVV10 in a larger one too. No clearly lower state came of that.", "That near the valence-band top, and at so high a charge, (+4/+2) may not lie in the gap at all, given the error of the correction for the cell's size.", "Only its likeliest places and some random ones were calculated, so a lower one may have been missed.", "A guest that takes a host atom's site, and leaves that atom between the others, can count as this defect too, but the search often misses such forms. The values aren't compared with those of the two as separate defects, which may cost less.", "Only the nearest neighbours are listed, so longer bonds may be left out.", "Every value leaves out spin–orbit coupling, which in r²SCAN+rVV10 hardly changes the host's gap.", "The host was relaxed with its symmetry kept. On a coarser k-mesh that both codes took, VASP's gap with the supercell's PAW files differs from our DFT code's in HSE06 by −0.006 eV (−0.4%), and in DD-RSH-CAM by +0.026 eV (+1.8%).", "DD-RSH-CAM's share of exact exchange comes from the electronic permittivity in r²SCAN, and wasn't made self-consistent. Fitted to the screening in the random-phase approximation on r²SCAN's bands, its inverse range is 1.24 Å⁻¹.", "The search can still miss a lower structure. In 91 settled defects of a random sample, twelve further random starting structures at each charge that they held lowered the least energy at some Fermi level by over 0.1 eV in 11, in r²SCAN's first supercell. The median of those falls was 0.4 eV (17% of the gap), and the largest 1.9 eV. Counting unstable charges too, 27 of 424 states fell by over 0.1 eV. This record's search had one more round than was tested there, and how often that still misses a structure wasn't measured.", "At a charge of +2 and +1, the search's last stage replaced its earlier state, for a gain of under 0.5 eV. That earlier state could still be the lower in a larger supercell or a hybrid.", "To scale any error here, 0.1 eV is 6.9% of this crystal's gap in HSE06. The tests and other runs of ours that the methods' notes cite mostly used earlier builds of the programs."], "on r²SCAN+rVV10": ["Aligned by the mean electrostatic potential, HSE06's valence-band top lies 0.16 eV below r²SCAN+rVV10's, and its conduction-band bottom 0.19 eV above r²SCAN+rVV10's, whose gap is 1.10 eV with the supercell's settings. Unless it is said below, a deep level stays put while those edges move, so its depth changes by that edge's shift.", "With r²SCAN+rVV10, VASP also relaxed the states that are stable or nearly so in a larger supercell, of 144 atoms whose images lie 15.6 Å apart, and corrected them likewise. That changed their energies by +0.27 eV at +4, +0.10 eV at +2, +0.09 eV at +1, −0.05 eV at 0, −0.04 eV at −1 and −0.08 eV at −2. In that cell they and the perfect crystal were last relaxed with four k-points in place of one, which by itself changed their energies by up to 0.09 eV. One more state was run in that cell, but at a charge of +3, a carrier that was held in the first cell didn't stay localised there by our test, which can be too strict, so its energy is less sure. The results include those changes, while the structures and the relaxation that follows a capture are the first cell's. Any other charge takes the change of the nearest one that was repeated. Counting from the valence-band top, the first cell alone gave (+4/+2) at 0.15 eV; (+2/−2) at 0.69 eV.", "The level (+4/+2) takes more than one electron at once (negative U), and there the charge +3 lies 0.40 eV higher. The level (+2/0) takes more than one electron at once (negative U), and there the charge +1 lies 0.13 eV higher. The level (0/−2) takes more than one electron at once, but there the charge −1 lies 0.04 eV higher, so near that a negative U isn't shown.", "At a charge of +2, it has 1 S at 2.14 Å, 2 Se at 2.30 Å and 1 Ge at 2.39 Å, and one Ge atom has moved 1.8 Å away from it. At a charge of +4, it has 1 S at 2.14 Å and 3 Se at 2.30 Å, and 3 Ge atoms have moved 1.0 to 1.3 Å away from it. At a charge of 0, it has 1 S at 2.13 Å and 2 Ge at 2.47 Å, and one S atom has moved 0.8 Å away from it. At a charge of −2, it has 1 S at 2.11 Å and 3 Ge at 2.44 Å, and one S atom has moved 1.5 Å away from it.", "These energies put the crystal 31 meV per atom above its competing phases of other formulas, so it is taken as level with them, which narrows the chemical potentials' range or fixes them. From its element at 0 K, whatever else that would form, it costs 1.06 eV less.", "At a charge of 0 the defect can capture an electron from the conduction-band bottom, which frees 0.74 eV. Its luminescence isn't settled, since in one parabola the forces would account for under half of the relaxation within the cell (as where a bond forms or breaks, or more rarely where one k-point sets the two states' unlike orientations apart in energy). The atoms then move, by 13.4 amu^½ Å in mass-weighted distance. Any error in HSE06's gap passes into these energies. This capture is at the level (0/−1), 0.72 eV above the valence-band top and 0.74 eV below the conduction-band bottom. That isn't among the levels above, since the state at a charge of −1 misses being stable by 0.04 eV where it comes nearest. In that state, with one unpaired electron, it has 1 S at 2.09 Å and 3 Ge at 2.43 to 2.51 Å, and one S atom has moved 1.4 Å away from it.", "The level (+4/+2) lies inside r²SCAN's own valence band, and would leave the gap if it moved with that edge to HSE06's.", "The chemical potentials rest on energies at 0 K in r²SCAN+rVV10, by our DFT code, of the elements, the host and any competing phases, each relaxed within its symmetry and searched for lower magnetic states in small cells. Those phases were picked from lists of known and predicted crystals by earlier calculations and learned potentials' estimates, so one may have been missed. Unmeasured cells that seem to be only the host with a little of the guest weren't counted.", "The potentials depend on a compound of which our lists have no measured structure. If it isn't really so stable, the defect would usually cost less."], "on HSE06": ["Our DFT code then relaxed the perfect cell and seven of the defect's structures in HSE06, on the same lattice but without dispersion forces. The perfect cell's atoms moved by up to 0.02 Å, which gained 0.02 eV, and the defect's structures were given the same moves beforehand. The valence-band top and the gap of 1.47 eV are HSE06's by our DFT code for the crystal's own cell, whose atoms were relaxed likewise, but on a k-mesh and with its symmetry kept. That widened the gap by 0.01 eV.", "At each structure's end our DFT code searched for a lower electronic state, with the net spin free. The atoms were held in that search, so it can miss a state that is lower only once they have moved. For the states that count it found none more than 0.03 eV lower.", "With r²SCAN+rVV10, VASP also relaxed the states that are stable or nearly so in a larger supercell, of 144 atoms whose images lie 15.6 Å apart, and corrected them likewise. That changed their energies by +0.27 eV at +4, +0.10 eV at +2, +0.09 eV at +1, −0.05 eV at 0, −0.04 eV at −1 and −0.08 eV at −2. In that cell they and the perfect crystal were last relaxed with four k-points in place of one, which by itself changed their energies by up to 0.09 eV. One more state was run in that cell, but at a charge of +3, a carrier that was held in the first cell didn't stay localised there by our test, which can be too strict, so its energy is less sure. HSE06 wasn't run in that cell, and its energies at those charges are given the same changes. Any other charge takes the change of the nearest one that was repeated.", "As the Fermi level rises through the gap, the defect's charge goes from +4 to +2, then 0, then −2. (+4/+2) lies 0.11 eV above the valence-band top and 1.35 eV below the conduction-band bottom. It takes more than one electron at once (negative U), and there the charge +3 lies 0.47 eV higher. (+2/0) lies 0.71 eV above the valence-band top and 0.75 eV below the conduction-band bottom. It takes more than one electron at once (negative U), and there the charge +1 lies 0.13 eV higher. (0/−2) lies 0.73 eV above the valence-band top and 0.74 eV below the conduction-band bottom. It takes more than one electron at once, but there the charge −1 lies 0.10 eV higher, so near that a negative U isn't shown.", "Counting from the valence-band top, the study from r²SCAN+rVV10's energies, in HSE06's gap of 1.46 eV on r²SCAN's structure, has (+4/+2) at 0.07 eV; (+2/0) at 0.62 eV; (0/−2) at 0.68 eV.", "At a charge of +2, it has 1 S at 2.14 Å, 2 Se at 2.30 Å and 1 Ge at 2.40 Å, and one Ge atom has moved 1.8 Å away from it. At a charge of +4, it has 1 S at 2.14 Å and 3 Se at 2.30 Å, and 3 Ge atoms have moved 1.0 to 1.4 Å away from it. At a charge of 0, it has 1 S at 2.15 Å and 2 Ge at 2.47 Å, and one S atom has moved 0.8 Å away from it. At a charge of −2, it has 1 S at 2.12 Å and 3 Ge at 2.44 Å, and one S atom has moved 1.5 Å away from it.", "The defect's own relaxation in HSE06 gained 0.04 eV at +4, 0.02 eV at +3, 0.05 eV at +2, 0.04 eV at +1, 0.02 eV at 0, 0.03 eV at −1 and 0.03 eV at −2.", "The following capture's numbers are only for information, and aren't settled, since one of its two states isn't counted as stable. At a charge of −1 the defect can capture a hole from the valence-band top, which frees 0.82 eV. The atoms then move, by 13.4 amu^½ Å in mass-weighted distance, and give 0.48 eV to phonons, so the emission peaks at 0.34 eV. Of that relaxation, 0.04 eV is the correction for the cell's size, mostly for the ions' polarisation beyond it. The motion and its forces are only those within the cell. Any error in HSE06's gap passes into these energies. So this capture's relaxation probably includes a step from one well to another, which one pair of parabolas doesn't describe, and no phonon energy, Huang–Rhys factor, barrier or width is given. This capture is at the level (0/−1), 0.82 eV above the valence-band top and 0.64 eV below the conduction-band bottom. That isn't among the levels above, since the state at a charge of −1 misses being stable by 0.10 eV where it comes nearest. In that state, with one unpaired electron and 33% of the atoms' spin on one Ge and one Si, it has 1 S at 2.10 Å and 3 Ge at 2.44 to 2.51 Å, and one S atom has moved 1.5 Å away from it."], "on DD-RSH-CAM": ["Our DFT code then relaxed the perfect cell and seven of the defect's structures in DD-RSH-CAM, on the same lattice but without dispersion forces. The perfect cell's atoms moved by up to 0.02 Å, which gained 0.01 eV, and the defect's structures were given the same moves beforehand. The valence-band top and the gap of 1.41 eV are DD-RSH-CAM's by our DFT code for the crystal's own cell, whose atoms were relaxed likewise, but on a k-mesh and with its symmetry kept. That hardly changed the gap. DD-RSH-CAM's share of exact exchange falls from 100% at short range to 8% at long range, which is the inverse of the crystal's electronic permittivity, and is half way between at 0.4 Å.", "At each structure's end our DFT code searched for a lower electronic state, with the net spin free. The atoms were held in that search, so it can miss a state that is lower only once they have moved. For the states that count it found none more than 0.03 eV lower.", "With r²SCAN+rVV10, VASP also relaxed the states that are stable or nearly so in a larger supercell, of 144 atoms whose images lie 15.6 Å apart, and corrected them likewise. That changed their energies by +0.27 eV at +4, +0.10 eV at +2, +0.09 eV at +1, −0.05 eV at 0, −0.04 eV at −1 and −0.08 eV at −2. In that cell they and the perfect crystal were last relaxed with four k-points in place of one, which by itself changed their energies by up to 0.09 eV. One more state was run in that cell, but at a charge of +3, a carrier that was held in the first cell didn't stay localised there by our test, which can be too strict, so its energy is less sure. DD-RSH-CAM wasn't run in that cell, and its energies at those charges are given the same changes. Any other charge takes the change of the nearest one that was repeated.", "As the Fermi level rises through the gap, the defect's charge goes from +4 to +2, then 0, then −2. (+4/+2) lies 0.13 eV above the valence-band top and 1.28 eV below the conduction-band bottom. It takes more than one electron at once (negative U), and there the charge +3 lies 0.43 eV higher. (+2/0) lies 0.69 eV above the valence-band top and 0.72 eV below the conduction-band bottom. It takes more than one electron at once (negative U), and there the charge +1 lies 0.14 eV higher. (0/−2) lies 0.73 eV above the valence-band top and 0.69 eV below the conduction-band bottom. It takes more than one electron at once, but there the charge −1 lies 0.08 eV higher, so near that a negative U isn't shown.", "Counting from the valence-band top, the study from r²SCAN+rVV10's energies, in HSE06's gap of 1.5 eV, has (+4/+2) at 0.07 eV; (+2/0) at 0.62 eV; (0/−2) at 0.68 eV. That puts (+4/+2) 1.39 eV, (+2/0) 0.84 eV and (0/−2) 0.78 eV below HSE06's conduction-band bottom.", "At a charge of +2, it has 1 S at 2.14 Å, 2 Se at 2.30 Å and 1 Ge at 2.41 Å, and one Ge atom has moved 1.8 Å away from it. At a charge of +4, it has 1 S at 2.14 Å and 3 Se at 2.30 Å, and 3 Ge atoms have moved 1.0 to 1.4 Å away from it. At a charge of 0, it has 1 S at 2.15 Å and 2 Ge at 2.48 Å, and one S atom has moved 0.8 Å away from it. At a charge of −2, it has 1 S at 2.12 Å and 3 Ge at 2.45 Å, and one S atom has moved 1.5 Å away from it.", "The defect's own relaxation in DD-RSH-CAM gained 0.04 eV at +4, 0.01 eV at +3, 0.04 eV at +2, 0.03 eV at +1, 0.03 eV at 0, 0.03 eV at −1 and 0.03 eV at −2.", "The following capture's numbers are only for information, and aren't settled, since one of its two states isn't counted as stable. At a charge of −1 the defect can capture an electron from the conduction-band bottom, which frees 0.76 eV. The atoms then move, by 2.4 amu^½ Å in mass-weighted distance, and give 0.18 eV to phonons, so the emission peaks at 0.58 eV. Of that relaxation, 0.06 eV is the correction for the cell's size, mostly for the ions' polarisation beyond it. The motion and its forces are only those within the cell. By the forces that set off that motion, the phonons' mean energy is 26 meV, and so the Huang–Rhys factor is 7.1. That makes the band 0.16 eV wide at half its height in the cold, and 0.24 eV at 300 K. The two states' parabolas cross 0.46 eV up, which is the classical barrier to capture without light. Any error in DD-RSH-CAM's gap passes into these energies. This capture is at the level (−1/−2), 0.65 eV above the valence-band top and 0.76 eV below the conduction-band bottom. That isn't among the levels above, since the state at a charge of −1 misses being stable by 0.08 eV where it comes nearest. In that state, with one unpaired electron and 31% of the atoms' spin on one Ge and one Si, it has 1 S at 2.10 Å and 3 Ge at 2.45 to 2.52 Å, and one S atom has moved 1.5 Å away from it."]}, "run_times": ["HSE06 single point, with a search for lower states, in our DFT code, 2 runs (64 to 65 atoms): 151 to 206 s each on 8 vCPUs (AMD EPYC, Intel Xeon).", "HSE06 relaxation, with a search for lower states, in our DFT code, 9 runs (64 to 65 atoms): 131 to 1,311 s each on 8 vCPUs (AMD EPYC, Intel Xeon).", "HSE06 band edges of the host in our DFT code (16 atoms): 18 s on 16 vCPUs (AMD EPYC).", "HSE06 relaxation of the host's own cell in our DFT code (16 atoms): 236 s on 8 vCPUs (Intel Xeon).", "HSE06 band edges of the host in our DFT code (16 atoms): 35 s on 8 vCPUs (AMD EPYC).", "DD-RSH-CAM single point, with a search for lower states, in our DFT code, 2 runs (64 to 65 atoms): 149 to 311 s each on 8 vCPUs (AMD EPYC).", "DD-RSH-CAM relaxation, with a search for lower states, in our DFT code, 8 runs (64 to 65 atoms): 286 to 1,652 s each on 8 vCPUs (AMD EPYC, Intel Xeon).", "DD-RSH-CAM band edges of the host in our DFT code (16 atoms): 32 s on 16 vCPUs (AMD EPYC).", "DD-RSH-CAM relaxation of the host's own cell in our DFT code (16 atoms): 495 s on 8 vCPUs (Intel Xeon).", "DD-RSH-CAM band edges of the host in our DFT code (16 atoms): 177 s on 8 vCPUs (Intel Xeon).", "HSE06 single point of a reference in our DFT code (2 atoms): 7 s on 8 vCPUs (AMD EPYC).", "r²SCAN+rVV10 single point, with a search for lower states, in our DFT code, 5 runs (64 to 65 atoms): 57 to 227 s each on 8 vCPUs (AMD EPYC, Intel Xeon).", "r²SCAN+rVV10 single point of a reference in our DFT code (2 atoms): 3 s on 8 vCPUs (AMD EPYC).", "G₀W₀ of the host in our DFT code (16 atoms): 109 s on 16 vCPUs (Intel Xeon).", "G₀W₀ of a doped supercell in our DFT code, 2 runs (65 atoms): 95 to 100 s each on 16 vCPUs (AMD EPYC, Intel Xeon)."]}